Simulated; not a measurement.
{"formula": "ZnCoO(PO4)", "space_group": "P-1", "property": "altermagnetism and spin splitting", "method": {"name": "r²SCAN+U (U = 2.3 eV on Co)", "program": "dft", "known_error": "Its classing of a given order agreed with a second analysis for all 137 antiferromagnets in our tests, so it is as sure as the calculated order and structure."}, "notes": ["These values belong to the calculated collinear order, which may well not be the real one, and another order would have others.", "The remaining notes are on the crystal's structure and ground state.", "In our tests on oxides, the gap in r²SCAN with a U missed measured ones by 0.5 eV on average, and was about as often too wide as too narrow.", "r²SCAN+U can choose the wrong magnetic order, or give one to a crystal that really has none."], "structure": {"cell": {"a": 5.136, "b": 5.484, "c": 6.833, "alpha": 105.14, "beta": 106.13, "gamma": 100.36}, "sites": [["Zn", "2i", 0.2722, 0.6546, 0.2648], ["Co", "1a", 0, 0, 0], ["Co", "1b", 0, 0, 0.5], ["P", "2i", 0.3277, 0.6402, 0.7603], ["O", "2i", 0.0912, 0.638, 0.8634], ["O", "2i", 0.1086, 0.9468, 0.262], ["O", "2i", 0.2603, 0.7662, 0.5825], ["O", "2i", 0.3356, 0.3528, 0.6562], ["O", "2i", 0.3888, 0.2264, 0.0645]], "relaxed_in": "r²SCAN+U (U = 2.3 eV on Co)", "starting_structure": "a calculated one from the Materials Project"}, "values": {"is_altermagnet": false, "largest_spin_moment_within_a_sphere_μB": 2.92}, "ground_state": {"method": "r²SCAN+U", "program": "dft", "energy_above_hull_meV_per_atom": 49, "magnetic_order": "antiferromagnetic", "kind_of_order_is_decided_in_this_method": false}, "notes_on_the_results": {"notes": ["In the calculated order, spins are opposed in all of the Co1–Co2 pairs at 3.42 Å. An element's sites are numbered as they come in the structure. The real crystal's pattern can be another.", "It isn't an altermagnet, since a translation takes one spin's atoms to the other's, which makes the two spins' bands the same at every k-point. None of the orders that were searched is one.", "The remaining notes are on the crystal's structure and ground state.", "The crystal's relaxation began in space group P1 with 16 atoms in the primitive cell, and ended within 0.03 Å of the higher symmetry of space group P-1."]}}